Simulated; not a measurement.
{"formula": "CmHO", "space_group": "F-43m", "property": "refractive index and optical absorption", "method": {"name": "r²SCAN by independent particles, moved to HSE06's gap, without excitons, local fields, phonons or spin–orbit coupling", "program": "dft", "known_error": "We have no test on magnets, and in our tests on 54 other crystals with direct gaps over 1.2 eV, it missed the refractive index measured below the gap by 3% on average."}, "notes": ["In a magnet one shift for all transitions is crude, and those within an ion's own shell, which colour many such crystals, are missing. If p, d or f levels of Cm form a band edge, spin–orbit coupling mixes them, which can brighten a weak or forbidden transition, though not one that parity forbids. r²SCAN misplaces the f levels of Cm, so the transitions from or to them are unreliable.", "Spin–orbit coupling, which is left out, narrows the band gap by an estimated 0.24 eV, and may move the onsets by as much.", "The onsets share the error of HSE06's gap. We have no test on such magnets, and in our tests on four magnetic dioxides of actinides HSE06 missed the measured gap by 0.3 eV on average.", "The remaining notes are on the crystal's structure and ground state.", "Nearly all the compounds of Cm from which the hull is built are copies of like elements' compounds, so a missing competing phase is likelier than usual.", "The gap in r²SCAN is typically 20 to 30% too narrow, by our tests.", "With spin–orbit coupling a gap in r²SCAN is usually too narrow, so it needn't be nearer the real one than the gap without.", "r²SCAN can choose the wrong magnetic order, or give one to a crystal that really has none."], "caution": "Some of these results are doubtful; see the notes after them.", "values": {"refractive_index_at_long_wavelengths": 2.23, "electronic_permittivity": 4.99, "refractive_index_at_589_nm": 2.32, "abbe_number": 19, "onset_of_direct_absorption_at_1_per_μm_eV": 4.02, "onset_above_band_gap_eV": 0.4, "onset_of_direct_absorption_at_10_per_μm_eV": 4.05, "direct_absorption_at_589_nm_per_μm": 0, "efficiency_of_an_ideal_solar_cell_0.5_μm_thick_by_direct_absorption_percent": 0.0}, "structure": {"cell": {"a": 5.468}, "sites": [["Cm", "4a", 0, 0, 0], ["O", "4c", 0.25, 0.25, 0.25], ["H", "4d", 0.75, 0.75, 0.75]], "relaxed_in": "r²SCAN", "starting_structure": "a guess, made by putting other elements into another crystal's structure, with its cell estimated from like compounds, by learned potentials and a fit to DFT's volumes"}, "ground_state": {"method": "r²SCAN", "program": "dft", "energy_above_hull_meV_per_atom": 0, "magnetic_order": "antiferromagnetic"}, "notes_on_the_results": {"notes": ["Every transition is moved up by 1.13 eV, which makes the least direct gap 4.02 eV, as in HSE06. The band gap in HSE06 is 3.62 eV, and without phonons nothing is absorbed between the two.", "The transition across r²SCAN's least direct gap is weak: its Kane energy 2|p|²/m is 0.88 eV, as a mean over polarisations. The first transition at that point whose mean Kane energy is 1 eV or more lies 2.03 eV higher. But absorption is strong just above that gap, so the transition across the least direct gap doesn't describe the edge.", "The polarisations' onsets lie close together: their spread, from where one reaches 1 per μm to where all do, is 0.03 eV.", "Up to 11 eV, the mean ε₂, smoothed by 0.1 eV, has peaks of 4.6 at 5.2 eV and 5.5 at 7.9 eV.", "The order of its spins splits polarisations that the given structure makes alike, so the spread of the onsets is unsure, and the birefringence may owe something to that order."]}, "run_times": {"this_property": ["HSE06 single point with band energies (12 atoms, 75 k-points, bands at 7 k-points, spin-polarised): 2.9 min on 16 vCPUs (Intel Xeon).", "r²SCAN single point with independent-particle optics, 2 runs (12 atoms, 256 k-points, spin-polarised): 59 s (1 k-point for the optics, 68 empty bands) and 18 min (84 empty bands, k·p interpolation between the k-points) on 4 vCPUs (Intel Xeon).", "Together these used 2.0 vCPU-hours."]}}